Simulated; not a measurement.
{"formula": "Ca3Al3NbSi2O14", "space_group": "P321", "property": "point defect", "of": {"defect": "Ti on Al's site"}, "method": {"name": "DD-RSH-CAM supercell at one k-point, with the atoms held where r²SCAN left them after a search in PBEsol, and corrected for its size", "program": "Our DFT code for the hybrid's energies, with VASP 6.6.1 for the search and the defect's orbitals, our DFT code for the band gap and the permittivities, and pydefect 0.10.1 for the correction", "known_error": "Only four levels of V to Ni in semiconductors were checked, which were 0.5 eV from measured ones on average and up to 1.2. Those checks against measurement, and any on this hybrid's levels in the notes, took its energies from VASP, and weren't repeated with our DFT code's, which are used here."}, "notes": ["Charges from +1 to −1 were calculated, in a supercell of 69 atoms whose images lie 9.4 Å apart. There, at one mean-value k-point, away from Γ, VASP relaxed twelve defect structures with PBEsol, and then, with r²SCAN, the best at each charge that the defect held. A relaxation stops, often at its first step in the second functional, once it is predicted to gain under 4 meV more in the first or 8 meV in the second, and that gain is counted. One that runs out of steps may have up to 50 meV left. The size correction (after Kumagai and Oba) uses a static permittivity of 14.0 to 17.0 by axis.", "Where Ti has a partly filled d or f shell, its levels are less sure, since its structures and spins come from semilocal functionals, and a hybrid too can misplace such a shell.", "Each charge's spin was chosen at a k-point that splits degenerate levels, and in PBEsol unless another came close there, so a higher one may be the true one. Only the nearest neighbours are listed, so longer bonds may be left out.", "The remaining notes are on the crystal's structure and ground state.", "In a wide-gap oxide of Ti, V, Nb, Ta, Mo or W, the gap in r²SCAN is typically 0 to 15% below the measured edge of absorption, by our tests."], "caution": "Some of these results are doubtful; see the notes after them.", "values": {"host_band_gap_eV": 7.68, "stable_charges": [1, 0, -1], "transition_levels": [{"charges": "+1/0", "above_valence_band_eV": 5.53, "below_conduction_band_eV": 2.15}, {"charges": "0/-1", "above_valence_band_eV": 6.04, "below_conduction_band_eV": 1.64}]}, "structure": {"cell": {"a": 8.011, "c": 4.911}, "sites": [["Ca", "3e", 0.4232, 0, 0], ["Al", "3f", 0.7435, 0, 0.5], ["Nb", "1a", 0, 0, 0], ["Si", "2d", "1/3", "2/3", 0.4558], ["O", "2d", "1/3", "2/3", 0.7812], ["O", "6g", 0.0905, 0.2269, 0.7579], ["O", "6g", 0.155, 0.6835, 0.3197]], "relaxed_in": "r²SCAN", "starting_structure": "a calculated one from the Materials Cloud three-dimensional crystals database, as copied in the data set Massive Atomic Diversity"}, "ground_state": {"method": "r²SCAN", "program": "our DFT code", "energy_above_hull_meV_per_atom": 17, "magnetic_order": "none"}, "notes_on_the_results": {"notes": ["VASP then ran DD-RSH-CAM on three of the defect's structures and on the perfect cell, with the atoms held. Those are the states that were stable in r²SCAN or might become so, with any other spin that lay lowest in PBEsol but that neither of the two could hold, and the hybrid hasn't tested any other charge. The valence-band top is the perfect cell's highest level, moved by r²SCAN's step from its k-point to the true top, and the gap of 7.7 eV is DD-RSH-CAM's by our DFT code. DD-RSH-CAM's share of exact exchange falls from 100% at short range to 32% at long range, which is the inverse of the crystal's electronic permittivity, and is half way between at 0.3 Å. Where a band edge is made of d levels whose shell isn't full, DD-RSH-CAM's gap can be far too wide: by 1 to 3 eV in the monoxides from MnO to NiO (Liu et al., 2020, J. Phys.: Condens. Matter 32, 015502). In our tests it is 0.7 eV too wide in TiO₂, whose shell is empty, and in LiCoO₂, whose cobalt has no moment, it is 6.5 eV where HSE06 gives 4.2. Our DFT code then ran each of VASP's DD-RSH-CAM supercells again, with its own PAW files, starting from VASP's spins, and sought no other spin. The hybrid's energies and forces, the potentials for its size corrections and the perfect cell's levels are all our DFT code's. VASP's runs give only the shapes and heights of the defect's orbitals, which decide whether a state counts, and the atoms' shares of the spin.", "As the Fermi level rises through the gap, the defect's charge goes from +1 to 0, then −1. (+1/0) lies 5.53 eV above the valence-band top and 2.15 eV below the conduction-band bottom. (0/−1) lies 6.04 eV above the valence-band top and 1.64 eV below the conduction-band bottom.", "Counting from the valence-band top, the study from r²SCAN's energies, in HSE06's gap of 5.6 eV, has (+1/0) at 4.45 eV; (0/−1) at 4.87 eV. That puts (+1/0) 1.14 eV and (0/−1) 0.72 eV below HSE06's conduction-band bottom. That study's figures are by VASP.", "At a charge of +1, it has 4 O at 1.84 to 1.89 Å, where Al had 4 O at 1.77 Å. At a charge of 0, with one unpaired electron and 96% of the atoms' spin on one Ti, it has 5 O at 1.91 to 2.20 Å, where Al had 4 O at 1.77 Å, and lies 0.3 Å off the site. At a charge of −1, with two unpaired electrons and 94% of the atoms' spin on one Ti and one Nb, it has 5 O at 1.90 to 2.23 Å, where Al had 4 O at 1.77 Å, and lies 0.4 Å off the site.", "At a charge of 0, DD-RSH-CAM leaves a force of 1.9 eV/Å, net of any in the perfect cell, on an atom, so that state might gain up to some tenths of an eV by relaxing.", "In r²SCAN another spin lay about as low at a charge of −1. The hybrid may not have been run with that spin, so such a charge may be more stable than it seems here.", "In the study in r²SCAN, the last electron at a charge of −1 is bound hardly more deeply, if at all, than one that traps itself in the perfect crystal, which gains 0.92 eV with its self-interaction avoided. So it may belong or pass to the host, and that charge may not be stable."]}, "run_times": {"this_property": ["Our DFT code, r²SCAN DFPT permittivity and Born charges with their ground state (23 atoms, 36 k-points, further k-points of its own for the field's response): 13 s on 16 vCPUs (AMD EPYC).", "Our DFT code, RPA@r²SCAN dielectric matrix at one q-point with its ground state (23 atoms, 2 k-points, 1,139 empty bands, 150 eV screening cutoff): 15 s on 16 vCPUs (AMD EPYC).", "Our DFT code, DD-RSH-CAM single point (23 atoms, 36 k-points): 48 s on 16 vCPUs (AMD EPYC).", "Our DFT code, DD-RSH-CAM's screened stand-in single point with band energies (23 atoms, 36 k-points, bands at 5 k-points): 74 s on 16 vCPUs (AMD EPYC).", "Our DFT code, r²SCAN single point (23 atoms, 36 k-points): 12 s on 4 vCPUs (AMD EPYC).", "Our DFT code, HSE06 single point with band energies (23 atoms, 36 k-points, bands at 5 k-points): 79 s on 16 vCPUs (AMD EPYC).", "Our DFT code, r²SCAN single point with band energies (23 atoms, 72 k-points, bands at 4 k-points): 16 s on 4 vCPUs (AMD EPYC).", "Our DFT code, r²SCAN DFPT Γ-point phonons, permittivity and Born charges with their ground state (23 atoms, 36 k-points, further k-points of its own for the field's response): 42 s on 16 vCPUs (AMD EPYC).", "pydefect, finite-size charge corrections, 16 runs: 2 to 3 s each on 4 vCPUs, summing to 38 s.", "Our DFT code, DD-RSH-CAM single point of a supercell, 4 runs (69 atoms, 1 k-point): from 3.8 min to 5.9 min (spin-polarised) on 4 vCPUs (Intel Xeon), summing to 18 min.", "Its runs, timed or not, include those on the perfect crystal, and the semilocal search for the defect's structures."]}}